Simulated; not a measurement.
{"formula": "Ag3Bi3TiS8", "space_group": "R-3m", "property": "large polarons", "method": {"name": "r²SCAN, by Fröhlich's model and Feynman's solution of it, from the band masses, the Born charges and the vibrations at Γ", "program": "dft", "known_error": "In our tests on six simple semiconductors and halides, the electrons' coupling lay within 20% of the value that follows from measurements in five (listed by Devreese, arXiv:cond-mat/0004497) and was half of it in CuCl (whose measured phonon we took from memory), and holes, edges of d or f bands and compounds of Pb, Bi or Po weren't tested."}, "notes": ["Spin–orbit coupling is left out. Where an edge is made of the levels of Bi, other than s levels, it can change that carrier's mass severalfold, and the other values change with the mass.", "Masses are in electron masses, at the polar phonons' energy from each band edge, and α is the Fröhlich coupling. The model leaves out short-range forces, which can trap a carrier whatever its α.", "Here k is in the reciprocal vectors of the cell that is given.", "The remaining notes are on the crystal's structure and ground state.", "r²SCAN puts Cu's and Ag's filled d levels too high, so such a compound's gap is typically 0.6 to 1.1 eV too narrow, and can close."], "caution": "Some of these results are doubtful; see the notes after them.", "structure": {"cell": {"a": 7.88, "c": 19.103}, "sites": [["Ag", "9d", 0.5, 0, 0.5], ["Bi", "9e", 0.5, 0, 0], ["Ti", "3a", 0, 0, 0], ["S", "6c", 0, 0, 0.2455], ["S", "18h", 0.1483, 0.8517, 0.0756]], "relaxed_in": "r²SCAN", "starting_structure": "a calculated one from the Alexandria database"}, "values": {"electron_frohlich_coupling": null, "electron_polaron_binding_meV": null, "electron_polaron_mass_m_e": null, "hole_frohlich_coupling": null, "hole_polaron_binding_meV": null, "hole_polaron_mass_m_e": null, "mean_longitudinal_polar_phonon_meV": null}, "ground_state": {"method": "r²SCAN", "program": "dft", "energy_above_hull_meV_per_atom": 30, "magnetic_order": "none"}, "notes_on_the_results": {"notes": ["A vibration at Γ is imaginary, at 44i cm⁻¹, so the crystal would distort. That vibration's kinetic energy is 39% Bi, 39% S and 19% Ti.", "ε∞ is 15.91. What follows is for the undistorted crystal, and leaves out any vibration that stays imaginary with the long wave's own field. By the others, 1/ε∞ − 1/ε₀, as a mean over directions, is 0.0779. The longitudinal polar modes that screen most lie between 3 and 34 meV. One mean stands for them only roughly. Of all this, only ε∞ counts as a value.", "Electrons, at the zone-boundary point k = (0.5, 0, 0.5): the conductivity mass is 1.7, and α uses ⟨√m⟩² = 1.9. Summed over the polar modes, α is 3.44, and with a mean phonon of 16 meV the length √(ħ/2mω) is 11.4 Å. The polaron is bound by 56.9 meV, and its mass is 4.0. By direction and band, the masses run from about 1.3 to 3.9 or more, so one mass stands for them only roughly. Another valley at the zone-boundary point k = (0, 0.5, 1), 0.05 eV further from the gap, is left out. None of these numbers for the electrons counts as a value, since the crystal would distort.", "Holes, at the zone-boundary point k = (0, 0.5, 1): the conductivity mass is 0.21, and α uses ⟨√m⟩² = 0.26. Summed over the polar modes, α is 1.46, and with a mean phonon of 14 meV the length √(ħ/2mω) is 31.9 Å. The polaron is bound by 21.2 meV, and its mass is 0.29. By direction and band, the masses run from about 0.10 to 0.60 or more, so one mass stands for them only roughly. None of these numbers for the holes counts as a value, since the crystal would distort.", "With so narrow a calculated gap, ε∞ and a light band's mass can be far off, and the polarons' values with them."]}, "run_times": {"this_property": ["r²SCAN DFPT Γ-point phonons, permittivity and Born charges with their ground state (15 atoms, 5×5×5 k-mesh, 7×7×7 k-mesh for the density and further k-points of its own for the field's response): 3.1 min on 16 vCPUs (Intel Xeon).", "r²SCAN DFPT Γ-point phonons with their ground state (15 atoms, 8×8×8 k-mesh): 7.2 min on 16 vCPUs (Intel Xeon).", "r²SCAN single point with band energies, 2 runs (15 atoms, 4×4×4 k-mesh): 19 s (bands at 98 k-points) and 19 s (bands at 105 k-points) on 16 vCPUs (Intel Xeon).", "r²SCAN single point with band energies, 2 runs (15 atoms, 4×4×4 k-mesh, bands at 5 k-points): 15 to 17 s each on 4 vCPUs (Intel Xeon).", "Together these used 3.0 vCPU-hours."]}}